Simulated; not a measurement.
{"formula": "K3Cu3P2", "space_group": "R-3m", "property": "Seebeck coefficient against doping and temperature", "of": {"carriers": "holes"}, "method": {"name": "Boltzmann equation at a constant relaxation time, on r²SCAN's bands with spin–orbit coupling", "program": "The DFT code and BoltzTraP2 26.3.1", "known_error": "In our only tests with gaps over 1 eV in r²SCAN, on three oxides and TiCoSb, whose gaps reach 2.2 eV, it fell short of all 14 measured coefficients, typically by a third."}, "notes": ["BoltzTraP2 interpolated the bands from 234 k-points that symmetry leaves distinct, and misses further points near the edges by about 1 meV.", "Each mass is that of one parabolic band with as many holes and the same conductivity or Seebeck coefficient.", "The values without an axis are for grains of all orientations side by side.", "While one sign of carrier conducts, the coefficient depends on how the relaxation time changes with energy, and not on its length. The second set of values has scattering in proportion to the density of states, which in doped crystals missed measurements by more, nearly always falling short, and sometimes had the wrong sign.", "Doping only moves the Fermi level in the static crystal's bands, which is crude at 10²¹ per cm³. Phonon drag and polarons are left out, and whether the crystal can be so doped or so heated isn't calculated.", "The remaining notes are on the crystal's structure and ground state.", "The gap in r²SCAN is typically 20 to 30% too narrow, by our tests."], "caution": "Some of these results are doubtful; see the notes after them.", "structure": {"cell": {"a": 5.674, "c": 19.913}, "sites": [["K", "3a", 0, 0, 0], ["K", "6c", 0, 0, 0.4084], ["Cu", "9d", 0.5, 0, 0.5], ["P", "6c", 0, 0, 0.243]], "relaxed_in": "r²SCAN", "starting_structure": "a measured one from the Crystallography Open Database"}, "values": {"net_doping_per_cm3": [1e+18, 1e+19, 1e+20, 1e+21], "seebeck_coefficient_microvolt_per_K": {"300 K": [618, 421, 236, 108], "600 K": [740, 542, 346, 168], "900 K": [775, 591, 394, 201]}, "seebeck_coefficient_with_scattering_by_density_of_states_microvolt_per_K": {"300 K": [519, 324, 146, 28], "600 K": [640, 442, 248, 84], "900 K": [653, 510, 314, 131]}, "seebeck_coefficient_by_axis_microvolt_per_K": {"a": {"300 K": [614, 417, 231, 96], "600 K": [726, 528, 333, 153], "900 K": [762, 578, 381, 189]}, "c": {"300 K": [646, 450, 273, 166], "600 K": [800, 602, 406, 217], "900 K": [819, 634, 435, 236]}}, "conductivity_over_relaxation_time_1e18_per_ohm_m_s": {"300 K": [0.02, 0.2, 1.9, 16], "600 K": [0.015, 0.15, 1.5, 13], "900 K": [0.011, 0.11, 1.1, 10]}, "conductivity_over_relaxation_time_by_axis_1e18_per_ohm_m_s": {"a": {"300 K": [0.026, 0.26, 2.5, 20], "600 K": [0.019, 0.19, 1.8, 15], "900 K": [0.013, 0.13, 1.3, 11]}, "c": {"300 K": [0.0071, 0.071, 0.7, 8.6], "600 K": [0.0083, 0.083, 0.83, 8.9], "900 K": [0.008, 0.079, 0.79, 7.9]}}, "undoped_seebeck_coefficient_microvolt_per_K": {"900 K": -604}, "undoped_seebeck_coefficient_with_scattering_by_density_of_states_microvolt_per_K": {"900 K": -794}, "undoped_seebeck_coefficient_by_axis_microvolt_per_K": {"a": {"900 K": -619}, "c": {"900 K": -548}}, "undoped_conductivity_over_relaxation_time_1e18_per_ohm_m_s": {"900 K": 0.0026}, "undoped_conductivity_over_relaxation_time_by_axis_1e18_per_ohm_m_s": {"a": {"900 K": 0.0031}, "c": {"900 K": 0.0016}}, "undoped_carriers_of_each_sign_per_cm3": {"900 K": 4e+16}, "fermi_level_below_the_valence_band_top_eV": {"300 K": [-0.11, -0.05, 0.02, 0.12], "600 K": [-0.3, -0.18, -0.06, 0.08], "900 K": [-0.53, -0.35, -0.17, 0.03]}, "conductivity_mass_in_electron_masses": {"300 K": [1.4, 1.4, 1.5, 1.7], "600 K": [1.9, 1.9, 1.9, 2.2], "900 K": [2.5, 2.5, 2.5, 2.8]}, "seebeck_mass_in_electron_masses": {"300 K": [2.6, 2.6, 2.8, 4.0], "600 K": [3.4, 3.4, 3.4, 3.6], "900 K": [3.3, 3.3, 3.3, 3.2]}, "highest_power_factor_over_relaxation_time_1e10_W_per_m_K2_s": {"300 K": 19, "600 K": 37, "900 K": 41}, "doping_at_that_power_factor_per_cm3": {"300 K": 1e+21, "600 K": 1e+21, "900 K": 1e+21}, "seebeck_coefficient_at_that_power_factor_microvolt_per_K": {"300 K": 108, "600 K": 168, "900 K": 201}, "gap_of_these_bands_eV": 1.44}, "ground_state": {"method": "r²SCAN", "program": "dft", "energy_above_hull_meV_per_atom": 0, "magnetic_order": "none"}, "notes_on_the_results": {"notes": ["The undoped crystal's own electrons and holes change the coefficient by 10 μV/K or more up to 10¹⁸ per cm³ at 900 K, and the second set's often at heavier doping and lower temperature too. Those values hang on the gap, and on giving electrons and holes the same relaxation time. r²SCAN usually makes a gap too narrow. HSE06 gives these bands a gap of 2.08 eV.", "The bands have a gap of 1.44 eV, against a gap of 1.45 eV without spin–orbit coupling.", "Within 0.3 eV of their top, the valence bands have maxima at the zone-boundary point k = (0, 0, 1.5) (one valley), at the zone-boundary point k = (0, 0, 1.5) (one valley, 0.02 eV lower) and at the zone-boundary point k = (0, 0.5, 1) (3 valleys, 0.11 eV lower). Here k is in the reciprocal axes of the conventional cell. Valleys with a barrier of under 15 meV between them count as one.", "The undoped values hang on the gap, and the coefficient above all on the assumption that electrons and holes have the same relaxation time. At 900 K they hold only for a perfect crystal, since a real one's defects can outnumber so few carriers. At 300 and 600 K the gap is too wide for the sums to give them.", "The highest power factor is sought among the dopings of 10¹⁷ to 10²¹ per cm³ that give the coefficient the carriers' own sign, and leave the Fermi level within 0.5 eV of the gap. At 300, 600 and 900 K it is still rising at one of those limits."]}, "run_times": {"this_property": ["r²SCAN+SOC single point with band energies, 3 runs (8 atoms, 4×4×4 k-mesh): from 10 s (bands at 32 k-points) to 31 s (bands at 132 k-points) on 16 vCPUs (Intel Xeon), summing to 69 s.", "BoltzTraP2, band interpolation and Boltzmann transport (8 atoms, 8 bands, 234 irreducible k-points): 4 s on 4 vCPUs (AMD EPYC).", "BoltzTraP2, band interpolation and search for valleys (8 atoms, 8 bands, 234 irreducible k-points): 2 s on 4 vCPUs (AMD EPYC).", "Together these used 19 vCPU-minutes."]}}